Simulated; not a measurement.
{"step": "CCHCHCHCCCH2CO* → CH2CCCHCHCHC* + CO*", "face": "Rh(211)", "about": "Part of a network of reactions for the thermal atomic layer deposition of Rh on itself. The slab was cut from the crystal at rev-vdW-DF2's lattice (a = 3.811 Å), and is 8.4 Å thick, with its lowest 50% of atoms held. It has (111) terraces three atoms wide, between (100) steps. In rev-vdW-DF2's tests of this slab with Cl, CO and an adatom, a finer k-mesh than the energies' moved an energy of adsorption by up to 0.02 eV (1.3%), a wider cell (where the site was the same) by 0.006 eV (0.4%), and more held layers by 0.03 eV (1.7%), where the percentages are of those energies' mean size. The clean slab has no moment in rev-vdW-DF2, but r²SCAN+rVV10 has a magnetic state that is 2 meV an atom lower, which isn't used.", "method": "Plane-wave PAW DFT in our DFT code. rev-vdW-DF2 made the structures and vibrations, from starts that learned potentials proposed, and r²SCAN+rVV10, optB88-vdW and RPBE are single points on those structures. optB88-vdW is close kin to rev-vdW-DF2, so their agreement shows little, and RPBE has no dispersion, so it binds large fragments too weakly. A star marks what is adsorbed. Each fragment is alone in its cell on a clean face, where a film that grows is crowded and rough. Energies are electronic, with no zero-point energy unless they say so. The slab is Rh72, with its lowest 36 atoms held, in a cell of 1.07 nm² by 25 Å, with a dipole correction. Its k-mesh is 2×2 shifted for structures and 3×3 for energies, which are extrapolated from a Gaussian smearing of 0.2 eV. Each energy had a search for lower electronic states. rev-vdW-DF2's also tested for a magnet, and the other methods have spin only where it found one. Wavenumbers are with the slab held still, so by the reduced mass the stretch of a bond to one of its atoms is too low, by up to about half where that atom is much the lighter. Reactants and products are each at their lowest found, and apart, from runs that aren't among those timed here. Atoms count as bonded within 1.22 times the sum of their covalent radii plus 0.1 Å, and hollows of different stacking aren't told apart.", "search": "The learned potential PET-MAD began 18 scans and 40 guesses with the bonds half made, and refined the lowest, which it also tried at 24 other places. Another learned potential climbed from 32 copies of the lowest tops. DFT tried 4 of the lowest paths, and a lower one may exist. Moves between sites and conformers are taken to be faster than the step. One calculator jumped between all these structures, which is the likely cause of any warning on its trajectory's energy.", "known_errors": ["Against 15 barriers of small molecules on Ru, Rh, Ir and NiAl, derived from measurements (three are those of functionals that match molecular beams, one of them RPBE), the mean absolute error was 0.41 eV (46% of the mean size) in rev-vdW-DF2, 0.50 (55%) in r²SCAN+rVV10, 0.35 (39%) in optB88-vdW and 0.16 (18%) in RPBE. On average rev-vdW-DF2 put the 7 from the gas 0.56 eV (77%) too low, the 5 splittings on the surface 0.29 eV (31%) too low and the 3 recombinations 0.28 eV (22%) too high. In rev-vdW-DF2, 29 differences between them of over 0.2 eV (0.87 on average) were 58% off, and 86% had the right sign. So rev-vdW-DF2 missed our pass mark (0.2 eV and 25%, with differences under 50% off and 85% right in sign). RPBE met it. Trends between faces are barely tested. No measured case had a halogen, a precursor or a large ligand, or was on Mo or a silicide.", "A random 162 steps were searched again on PET-MAD alone, about three times as hard and from another seed. In rev-vdW-DF2 its top was over 0.1 eV lower (about 14% of a typical barrier) in 24, and that much higher in 11. Only 10 of the lower ones were converged saddles that lead to the products, and those were at most 0.5 eV lower.", "As a test of the program alone, VASP made r²SCAN+rVV10 single points on the same structures for 1099 steps of smaller fragments without spin. Its barriers differed from our DFT code's by a mean 0.004 eV (0.6% of their mean size), and by at most 0.03."], "outcome": "The top is a saddle that was converged on DFT's forces, with a negative curvature along its mode. DFT relaxations from its two sides gave the structures before and after it. Those could stop at 0.05 eV/Å, so either may be a shelf and no true minimum.", "top_above_the_reactants_eV": {"rev-vdW-DF2": 0.36, "r²SCAN+rVV10": 0.42, "optB88-vdW": 0.31, "RPBE": 0.12, "range": "0.30 eV, 99% of their mean size (0.11 eV without RPBE)"}, "reaction_energy_eV": {"rev-vdW-DF2": -0.89, "r²SCAN+rVV10": -0.92, "optB88-vdW": -0.95, "RPBE": -1.18, "range": "0.29 eV, 29% of their mean size (0.06 eV without RPBE)", "signs": "agree"}, "rates": {"about": "By transition-state theory, at kT/h over the highest in free energy of the top and the two sides, with no tunnelling, diffusion or count of equivalent paths. Where two fragments meet, a constant is per site, and is to be multiplied by both coverages. The adsorbate's atoms vibrate harmonically on a rigid slab, with imaginary modes and those under 50 cm⁻¹ raised to that, which understates the entropy of what is loosely bound.", "°C": [200, 300, 400], "forward": {"rev-vdW-DF2_zero_point_change_to_the_top_eV": -0.06, "rev-vdW-DF2_prefactor_over_the_top_at_300_°C_per_s": "1.6e+13", "log10_rate_constant_per_s": {"rev-vdW-DF2": [10.0, 10.6, 11.0], "r²SCAN+rVV10": [9.3, 10.0, 10.5], "optB88-vdW": [10.4, 11.0, 11.4], "RPBE": [12.5, 12.7, 12.8], "range": [3.2, 2.7, 2.3], "range_without_RPBE": [1.1, 1.0, 0.9]}}, "backward": {"rev-vdW-DF2_zero_point_change_to_the_top_eV": -0.01, "rev-vdW-DF2_prefactor_over_the_top_at_300_°C_per_s": "2.4e+12", "log10_rate_constant_per_s": {"rev-vdW-DF2": [-0.8, 1.5, 3.1], "r²SCAN+rVV10": [-1.9, 0.6, 2.3], "optB88-vdW": [-1.0, 1.4, 3.0], "RPBE": [-1.4, 1.0, 2.7], "range": [1.1, 0.9, 0.8], "range_without_RPBE": [1.1, 0.9, 0.8]}}}, "in_rev-vdW-DF2": {"apart": {"CCHCHCHCCCH2CO*": "C to 3 Rh; C to 1 Rh (×3); C to 2 Rh (×3); O to 1 Rh", "CH2CCCHCHCHC*": "C to 3 Rh; C to 1 Rh (×4); C to 2 Rh (×2)", "CO*": "C to 2 Rh"}, "along_the_path": {"before": {"eV_against_the_top_on_the_structures_mesh": -0.29, "parting_C10–C13_Å": 1.53, "bonded": "C to 3 Rh; C to 1 Rh (×3); C to 2 Rh (×3); O to 1 Rh"}, "top": {"eV_against_the_top_on_the_structures_mesh": 0.0, "parting_C10–C13_Å": 1.79, "bonded": "C to 3 Rh; C to 1 Rh (×4); C to 2 Rh (×3)"}, "after": {"eV_against_the_top_on_the_structures_mesh": -1.13, "parting_C10–C13_Å": 3.02, "bonded": "C to 3 Rh (×2); C to 1 Rh (×4); C to 2 Rh (×2)"}}, "at_the_top": {"bonds_to_the_slab_Å": {"C1–Rh(s)": [1.98, 2.0, 2.01], "C2–Rh(s)": [2.31], "C4–Rh(s)": [2.29], "C6–Rh(s)": [2.16], "C8–Rh(s)": [2.02, 2.15], "C9–Rh(s)": [2.02, 2.11], "C10–Rh(s)": [2.45], "C13–Rh(s)": [2.02, 2.14]}, "own_bonds_Å": {"C1–C2": 1.44, "C2–C4": 1.44, "C4–C6": 1.45, "C6–C8": 1.44, "C8–C9": 1.44, "C9–C10": 1.47, "C10–C13": 1.79, "C13–O14": 1.21}, "bader_charge_e": -0.91, "bader_charges_e": {"C1": -0.32, "C2": -0.06, "C4": -0.06, "C6": -0.07, "C8": -0.17, "C9": -0.19, "C10": -0.02, "C13": 0.76, "O14": -1.06}, "work_function_eV": {"clean": 5.15, "with_it": 4.83}, "d_band_centre_of_the_bonded_atoms_when_clean_eV": -1.75, "largest_move_of_a_slab_atom_Å": 0.19, "wavenumbers_cm-1": "367i 101 162 176 249 255 261 284 323 335 350 372 415 435 455 490 524 529 636 727 753 789 812 871 905 952 1059 1077 1092 1160 1226 1256 1337 1365 1391 1401 1651 2933 2983 3000 3022 3043", "structure_Å": "C1 0.00 0.00 0.22; C2 -0.61 -0.86 1.21; H3 0.11 -1.49 1.76; C4 -1.93 -0.83 1.77; H5 -2.02 -1.43 2.68; C6 -3.03 0.10 1.62; H7 -3.67 0.16 2.52; C8 -3.35 1.02 0.56; C9 -4.44 1.96 0.56; C10 -5.22 2.48 1.70; H11 -5.33 3.57 1.68; H12 -4.93 2.09 2.69; C13 -6.98 2.14 1.65; O14 -7.48 2.00 2.73; Rh(s) -0.61 -0.82 -1.49; Rh(s) -0.23 1.79 -0.59; Rh(s) 1.83 0.00 -0.61; Rh(s) -1.91 -2.44 0.13; Rh(s) -4.15 -0.91 0.07; Rh(s) -2.66 0.95 -1.33; Rh(s) -4.72 2.66 -1.31; Rh(s) -6.18 0.85 0.14; Rh(s) -8.18 2.63 0.10"}}, "run_times": ["a search for a fragment's poses with the learned potential PET-MAD (86 atoms): 740 s on 16 vCPUs (AMD EPYC).", "a search for a step's saddles with the learned potential PET-MAD (86 atoms): 852 s on 16 vCPUs (Intel Xeon).", "rev-vdW-DF2 search for a saddle and its ends in our DFT code, with the learned potential PET-MAD choosing the steps, 2 runs (86 atoms): 679 to 2,156 s each on 16 vCPUs (Intel Xeon).", "rev-vdW-DF2 relaxation of a slab in our DFT code (72 atoms): 34 s on 16 vCPUs (AMD EPYC).", "rev-vdW-DF2 single point on a slab in our DFT code, with a search for lower electronic states, 3 runs (72 to 86 atoms): 25 to 814 s each on 16 vCPUs (AMD EPYC).", "r²SCAN+rVV10 single point on a slab in our DFT code, with a search for lower electronic states, 2 runs (72 to 86 atoms): 122 to 304 s each on 16 vCPUs (AMD EPYC, Intel Xeon).", "optB88-vdW single point on a slab in our DFT code, with a search for lower electronic states, 2 runs (72 to 86 atoms): 38 to 115 s each on 16 vCPUs (AMD EPYC, Intel Xeon).", "RPBE single point on a slab in our DFT code, with a search for lower electronic states, 2 runs (72 to 86 atoms): 29 to 88 s each on 16 vCPUs (AMD EPYC, Intel Xeon).", "searches for saddles and their ends with a learned potential, and not DFT (86 atoms): 19 s on one shared H100.", "rev-vdW-DF2 force constants of an adsorbate by finite differences in our DFT code, 3 runs (86 atoms): 452 to 858 s each on 16 vCPUs (AMD EPYC, Intel Xeon)."]}